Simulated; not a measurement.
{"formula": "C6H17GeN3S3", "space_group": "P-1", "property": "refractive index and optical absorption", "method": {"name": "r²SCAN+rVV10 by independent particles, moved to HSE06's gap, without excitons, local fields, phonons or spin–orbit coupling", "program": "dft", "known_error": "In our tests on three crystals of molecules or rare-gas atoms the refractive index was 6 to 9% too high, partly because their relaxed cells are denser than the measured ones."}, "notes": ["The onsets rest on HSE06's gap, which is too narrow in such crystals, and leave out excitons, which lower a real edge and so take back much of that error, or reverse it. In our two tests, that gap lay 0.3 and 0.4 eV above the measured edge of absorption.", "Coordinates of k are in the reciprocal axes of the conventional cell.", "The remaining notes are on the crystal's structure and ground state.", "In a crystal of molecules, the gap in r²SCAN+rVV10 was typically 35 to 45% narrower than by G₀W₀ in our tests."], "structure": {"cell": {"a": 7.407, "b": 8.076, "c": 10.282, "alpha": 73.72, "beta": 76.42, "gamma": 89.21}, "sites": [["N", "2i", 0.0542, 0.2967, 0.1547], ["N", "2i", 0.1741, 0.9342, 0.2774], ["N", "2i", 0.3477, 0.6932, 0.4653], ["H", "2i", 0.0399, 0.609, 0.8287], ["H", "2i", 0.038, 0.8888, 0.1296], ["H", "2i", 0.0709, 0.2158, 0.6081], ["H", "2i", 0.0772, 0.5851, 0.5652], ["H", "2i", 0.104, 0.6694, 0.31], ["H", "2i", 0.1179, 0.8466, 0.9121], ["H", "2i", 0.1395, 0.9117, 0.7296], ["H", "2i", 0.1309, 0.3429, 0.0512], ["H", "2i", 0.1429, 0.2856, 0.2212], ["H", "2i", 0.114, 0.8052, 0.558], ["H", "2i", 0.2164, 0.0543, 0.0619], ["H", "2i", 0.3742, 0.5957, 0.4156], ["H", "2i", 0.4178, 0.8306, 0.1796], ["H", "2i", 0.4004, 0.6554, 0.554], ["H", "2i", 0.4062, 0.1612, 0.6504], ["H", "2i", 0.4418, 0.0466, 0.1831], ["H", "2i", 0.4174, 0.9536, 0.4347], ["Ge", "2i", 0.4657, 0.5152, 0.8512], ["C", "2i", 0.0404, 0.8706, 0.8313], ["C", "2i", 0.0791, 0.7699, 0.3655], ["C", "2i", 0.1021, 0.996, 0.1523], ["C", "2i", 0.1428, 0.71, 0.4996], ["C", "2i", 0.3752, 0.9197, 0.2437], ["C", "2i", 0.4457, 0.8604, 0.3744], ["S", "2i", 0.2274, 0.3939, 0.8184], ["S", "2i", 0.3494, 0.3443, 0.3455], ["S", "2i", 0.3767, 0.6695, 1.0075]], "relaxed_in": "r²SCAN+rVV10", "starting_structure": "a measured one from the Crystallography Open Database"}, "values": {"refractive_index_at_long_wavelengths": 1.86, "electronic_permittivity": 3.45, "refractive_index_at_589_nm": 1.9, "refractive_index_at_589_nm_by_polarisation": {"at 27° from b": 1.86, "at 39° from a": 1.9, "at 16° from c": 1.95}, "birefringence_at_long_wavelengths": 0.081, "birefringence_at_589_nm": 0.091, "abbe_number": 28, "onset_of_direct_absorption_at_1_per_μm_eV": 4.22, "onset_above_band_gap_eV": 0.15, "onset_of_direct_absorption_at_10_per_μm_eV": 4.8, "direct_absorption_at_589_nm_per_μm": 0, "efficiency_of_an_ideal_solar_cell_0.5_μm_thick_by_direct_absorption_percent": 0.0}, "ground_state": {"method": "r²SCAN+rVV10", "program": "dft", "energy_above_hull_meV_per_atom": 87, "magnetic_order": "none"}, "notes_on_the_results": {"notes": ["Every transition is moved up by 0.86 eV, which makes the least direct gap 4.14 eV, as in HSE06. The band gap in HSE06 is 4.07 eV, and without phonons nothing is absorbed between the two.", "The transition across r²SCAN+rVV10's least direct gap, at the zone-boundary point k = (0.5, 0, 0.5), is forbidden or nearly so: its Kane energy 2|p|²/m is under 0.01 eV. The first transition at that point whose mean Kane energy is 1 eV or more lies 1.74 eV higher.", "Some polarisation reaches 1 per μm at 4.18 eV, and at 4.74 eV all of them do, a spread of 0.56 eV. The first polarisation lies at 15° from b and the last at 56° from b, 70° apart.", "Up to 11 eV, the mean ε₂, smoothed by 0.1 eV, has 5 peaks, of which the lowest in energy and the most prominent are 0.93 at 4.9 eV, 2.3 at 5.5 eV, 6.2 at 7.7 eV and 4.7 at 8.7 eV."]}, "run_times": {"this_property": ["HSE06 single point with band energies (60 atoms, 12 k-points, bands at 6 k-points): 20 s on 16 vCPUs (AMD EPYC).", "r²SCAN+rVV10 single point with independent-particle optics (60 atoms, 36 k-points, 230 bands, k·p interpolation between the k-points): 35 s on 16 vCPUs (AMD EPYC).", "r²SCAN+rVV10 single point with independent-particle optics (60 atoms, 36 k-points, 1 k-point for the optics, 83 empty bands): 27 s on 16 vCPUs (AMD EPYC).", "Together these used 22 vCPU-minutes."]}}